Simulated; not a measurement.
{"film": "amorphous In–Ga oxide (In:Ga = 1:2)", "defect": "one added H", "method": "Plane-wave PAW DFT in VASP 6.6.1, with the potentials In_d, Ga_d_GW, Zn, O and H, at 450 eV, in a periodic amorphous cell of about 72 metal atoms, made self-consistent at the one k-point (¼, ¼, ¼). Each run begins with a rough one in PBEsol, which in a charged cell gives a BRMIX warning, as it starts from neutral atoms. Every run is a single point at a structure that r²SCAN relaxed in our DFT code, in a cell that a learned potential had quenched. A defect's structure is a minimum from a search about one site. It needn't be the lowest there, nor its charge the stable one. The cell has one defect for about 100 O, and a uniform background cancels any charge. Its O are matched to the perfect film's by the least movement, which also names any vacant site, and a distance from the defect is from the nearest of that site and its H. r²SCAN and LAK are meta-GGAs, and HSE06 is a screened hybrid. A shift is a core electron's binding energy, as XPS sees it, less its element's mean in the perfect cell. An initial-state shift has no hole, and is that of the depth of r²SCAN's 1s level, for the metals too. A shift with the hole comes from the cost in total energy of taking an electron from one atom's O 1s, In 3d, Ga 2p or Zn 2p shell and out of the cell, while the valence electrons relax, without spin, and the atoms and the other core electrons are held. That cost less the 1s level's depth is set against its mean over eight O, or two atoms of that metal, drawn at random from the perfect cell, and the difference is added to the initial-state shift. A defect's cell is aligned with the perfect one on the levels of the half of the atoms that lie furthest from the defect. The atoms described are any hydroxyl's O, the nearest metal to any H on metal and, where electrons are trapped, the nearby metal or pair of metals whose spheres gain most s electrons in r²SCAN. Beside an H, those must also match the metals that hold the electrons in our DFT code. If that leaves no O or no metal, the most changed one is added, which is that within 4 Å whose 1s level the defect moves most, up or down. In, Ga and Zn count as bonded to O within 2.65, 2.35 and 2.5 Å, and to H within 2.45, 2.2 and 2.25, and H to O within 1.3.", "film's_making": "The film is modelled by 8 cubic, periodic and stoichiometric cells of 180 atoms, with no surface and no hydrogen of their own. A learned potential cooled each from a melt, at 10 K/ps from 1,900 to 700 K, at no pressure. r²SCAN relaxed the cells to zero pressure, though a cube keeps a shear stress of about 1 GPa, and aged them: it put a vacancy (neutral, and +2) or a proton at each O, or a hydride beside each metal atom, relaxed, undid that and relaxed again, and kept any form that was over 0.04 eV lower with no O–O or metal–metal bond. A wider search can still find lower ones. A sputtered or ALD film isn't made so, and its structure may differ.", "known_errors": "An initial-state shift can have the wrong sign beside a defect: in our first 450 or so defects, r²SCAN's hole added 0.4 to 1.0 eV at a hydroxyl, and took 0.3 to 1.0 eV from a metal with trapped electrons, 0.2 ± 0.1 from a hydride's metal and 0.1 ± 0.2 from an O beside a vacancy. Beside a charged defect that was alone, with no free carriers, the shifts would be roughly 0.2 eV higher for each positive charge and lower for each negative one, which can be 100% of them, and that isn't added. The few drawn atoms leave the zero of the shifts with a hole unsure by about 0.04 eV, or 8% of a shift of 0.5 eV. In five defects' cells, a cutoff of 600 eV or four k-points moved r²SCAN's shifts by at most 0.01 eV, or 2% of their mean size. Between gases, such shifts were within about 5% of those of PySCF with all electrons, though each metal had only two or three gases. No larger cell was tried, and no second code has repeated a film.", "lab_check": "Against hydroxyls' measured O 1s shifts in eight crystalline hydroxides and oxyhydroxides, r²SCAN's were 14% (0.16 eV) off on average, mostly too small, which passes our bar of 25%. LAK's and HSE06's were 12% off. In amorphous InGaZnO₄, ZnGa₂O₄ and ZnAl₂O₄, seven separations of O 1s from a metal's line, less the same in that metal's own oxide, were 92% (0.23 eV) off in r²SCAN, which misses that bar, though the sources themselves scatter by 0.1 to 0.3 eV. The shifts of metal–metal bonds in GaSe and InSe had the right sign and were 33% too small, but are too few for a test. No shift at a vacancy or a hydride was checked.", "series": "XPS shifts: added H atoms in amorphous In–Ga oxide (In:Ga = 1:2)", "cell": {"name": "cell 5, site 87", "atoms_with_no_defect": "In24 Ga48 O108", "side_Å": 13.04, "film's_density_g/cm³": 5.82}, "charge": "+1", "hydrogen_is": "a hydroxyl", "atoms_within_4_Å_of_the_defect_or_described_below,_by_their_numbers_in_this_cell,_xyz_in_Å": "H 180: 0.00 0.00 0.00; O 178: -0.54 -0.14 0.83; O 97: 0.34 0.93 -1.31; Ga 48: -0.09 2.24 -0.09; Ga 55: -2.16 -1.00 0.33; Ga 69: 0.11 -1.56 2.00; O 158: -1.76 -1.47 -1.40; O 100: 1.40 2.13 1.08; In 4: -0.89 -0.09 -2.72; O 140: -1.91 2.16 0.28; O 87: 1.32 -2.58 1.10; O 98: 1.97 -1.83 -1.62; O 145: 3.00 0.56 -0.74; O 133: 1.28 -0.39 2.89; O 179: -1.59 -2.27 1.57; Ga 66: 2.06 0.88 -2.36; Ga 51: 1.21 1.47 2.80; Ga 34: 3.39 -1.20 -0.47; O 156: 0.98 0.01 -3.63; O 78: -0.54 1.77 3.28; In 12: 1.11 -3.52 -0.72; Ga 33: 3.17 2.02 0.39; O 73: -1.87 1.78 -2.93", "atoms": [{"line": "O 1s of atom 178", "is": "a hydroxyl's O", "neighbours_(and_how_many_O_each_metal_has)": "Ga at 1.90 Å (4 O), Ga at 1.95 Å (5 O); H at 1.002 Å", "from_the_defect_Å": 1.0, "in_the_perfect_film": "Ga at 1.84 Å (4 O), Ga at 1.86 Å (4 O), Ga at 2.00 Å (5 O)", "moved_from_there_Å": 0.33, "initial-state_shift_in_r²SCAN_eV": 0.75, "of_which_the_change_from_the_perfect_film_eV": 0.86, "shift_with_the_hole_eV": {"r²SCAN": 1.45, "LAK": 1.55, "HSE06": 1.48}}, {"line": "Ga 2p of atom 48", "is": "the most changed metal within 4 Å", "neighbours": "O at 1.84, 1.86, 1.86 and 1.89 Å; nearest metal Ga at 3.22 Å", "from_the_defect_Å": 2.24, "in_the_perfect_film": "O at 1.82, 1.91, 1.93, 1.99 and 2.00 Å; nearest metal Ga at 3.19 Å", "moved_from_there_Å": 0.29, "initial-state_shift_in_r²SCAN_eV": 0.14, "of_which_the_change_from_the_perfect_film_eV": 0.52, "shift_with_the_hole_eV": {"r²SCAN": 0.18, "LAK": 0.17, "HSE06": 0.18}}], "other_atoms_within_4_Å": {"columns": "the atom (and its neighbours), its distance from the defect in Å, its initial-state shift in r²SCAN, and the change in that from the perfect film, in eV", "rows": ["O 97 (InGa2) 1.64 -0.23 0.44", "Ga 55 (4 O) 2.40 0.34 0.17", "Ga 69 (5 O, was 4 O) 2.54 0.15 -0.11", "O 158 (In2Ga) 2.69 0.41 0.14", "O 100 (Ga3) 2.77 0.51 0.27", "In 4 (5 O) 2.86 0.13 0.14", "O 140 (In2Ga) 2.90 0.20 0.34", "O 87 (In2Ga, was In2Ga2) 3.10 0.09 -0.55", "O 98 (InGa2) 3.14 0.30 0.34", "O 145 (Ga3) 3.14 0.04 0.03", "O 133 (Ga3) 3.18 0.11 -0.20", "O 179 (Ga3) 3.19 0.08 -0.14", "Ga 66 (5 O) 3.25 -0.12 0.21", "Ga 51 (4 O) 3.38 0.01 0.02", "Ga 34 (4 O, was 5 O) 3.63 0.29 0.11", "O 156 (In2Ga) 3.76 -0.08 0.25", "O 78 (In2Ga) 3.76 -0.17 0.03", "In 12 (5 O) 3.76 0.18 -0.09", "Ga 33 (4 O) 3.78 -0.15 0.06", "O 73 (In2Ga) 3.91 0.55 0.31"]}, "initial-state_shifts_in_r²SCAN_of_the_cell's_107_O_other_than_a_hydroxyl's": {"mean_change_from_the_perfect_film_of_the_12_within_4_Å_eV": 0.11, "greatest_eV": {"here": 0.86, "at_the_same_sites_in_the_perfect_film": 0.82}, "number_over_+0.8_eV": {"here": 1, "at_the_same_sites_in_the_perfect_film": 2}}, "rough_addition_to_the_shifts_beside_the_defect_if_it_were_alone,_with_no_background_or_free_carriers,_as_a_point_charge_in_the_film's_calculated_static_permittivity_eV": 0.2, "mean_seconds_for_one_hole_on_16_vCPUs,_with_the_last_two_starting_from_r²SCAN's_orbitals": {"the start in PBEsol": 307, "r²SCAN": 450, "LAK": 552, "HSE06": 2687}, "run_times": ["r²SCAN ground state, with core levels and field gradients, in VASP, 2 runs (180 to 181 atoms): 662 to 728 s each on 16 vCPUs (Intel Xeon).", "single points with a core hole in r²SCAN, then LAK, then HSE06, in VASP, 2 runs (181 atoms): 3,722 to 4,273 s each on 16 vCPUs (AMD EPYC, Intel Xeon).", "LAK ground state, with core levels and field gradients, in VASP (181 atoms): 679 s on 16 vCPUs (Intel Xeon).", "HSE06 ground state, with core levels and field gradients, in VASP (181 atoms): 3,755 s on 16 vCPUs (AMD EPYC)."]}